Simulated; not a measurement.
{"material": "amorphous SiO₂/largely crystalline HfO₂ with an oxide layer of 50% Ba and 50% Ta", "family": "dipole layers between amorphous silica and largely crystalline hafnia", "design": {"dopant": "Ta", "codopant": "Ba", "share": 50}, "added_cations_1e14_per_cm2": {"Ba": 3.63, "Ta": 3.63}, "method": "Learned potentials made this structure. NEP89 quenched the two films, and PET-MAD relaxed them, and then, with every mass set to 25 u, melted the middle of the stack at 5000 K, held it at 3200 K for 4.5 ps, cooled it to 1400 K in 9 ps and then to 100 K, and relaxed it. r²SCAN at 500 eV (PAW, Γ point, dipole correction) then relaxed it for up to 12 steps, towards 0.12 eV/Å. Atoms tagged 0 stayed where the potentials put them, and those tagged 2 moved as one body. The undoped stacks' and crystalline oxides' values were calculated beforehand in the DFT code, with the same PAW files. A threshold shift is the vacuum step of a blank, which is the same stack with a layer of HfO₂, less this stack's.", "check_against_measurements": "This method missed its check: for six elements, differences between mean shifts were 0.32 V off, where 0.25 was allowed and predicting no change gives 0.44. That supports a large change's direction, and not its size. The other quantities are unchecked. No measured shift was compared for Ba.", "limits": "There is no silicon channel, gate metal or fixed charge, and the layer was put at the interface by hand. The potentials have no explicit long-range electrostatics. PET-MAD's energies favour large dipoles more than r²SCAN's do, so it probably exaggerates differences between layers. The slab's free faces can set its gap. The melt's height is fixed by an assumed volume for each oxide, which the added thickness mostly repeats.", "note": "This is one small glass. Its step scatters from glass to glass by 0.6 to 1.2 V, depending on the layer, so only the mean of many is a prediction. A state's shares are as the DFT code divides it among the atoms, and another division would give other shares.", "zero_of_the_shifts": "The blank only adds HfO₂ to HfO₂, which should shift nothing, yet its vacuum step lies 0.26 ± 0.05 V from that of the stack with no layer, for an unknown cause. So the zero of these shifts is unsure by about that much, and those from the blank were mostly more negative than the measured ones.", "threshold_shift_of_all_cells_V": {"mean": -0.731, "standard_error": 0.082, "cells": 128, "mean_from_the_stack_with_no_layer": -0.466}, "r2SCAN": {"vacuum_step_hafnia_less_silica_eV": -0.715, "slab_gap_eV": 3.096, "highest_filled_state_shares": {"O": 0.94, "Si": 0.06, "Hf": 0.0, "Ba": 0.0, "Ta": 0.0}, "lowest_empty_state_shares": {"O": 0.35, "Si": 0.03, "Hf": 0.01, "Ba": 0.01, "Ta": 0.6}, "threshold_shift_V": -0.339, "largest_force_left_eV_per_angstrom": 0.347, "dopants": {"Ba": {"effective_coordination_number": 5.97, "oxygen_bond_angstrom": 2.712, "share_of_its_oxygens_on_Si": 0.33, "share_of_its_oxygens_on_Hf": 0.46}, "Ta": {"effective_coordination_number": 4.2, "oxygen_bond_angstrom": 1.897, "share_of_its_oxygens_on_Si": 0.38, "share_of_its_oxygens_on_Hf": 0.25}}, "Si_O_Si_bridges": 44, "oxygens_on_one_Si": 8, "O_O_bonds": 0}, "structure_from_the_learned_potentials": {"cell_angstrom": [10.5, 10.5, 30.0], "elements": "O Si O O O Si Si Si Si O O Si O O Si O O Si O O O Si O O O O O Si Si Si O O O O O Si O Si O Si O O O Si Si O O O Si Si O O Si O Si O O O O O O Si O O Si O O O O O O Si Hf O O Hf O Hf O Hf O O Hf O Hf O O O O O Hf Hf Hf O O Hf O O O Hf O Hf O Hf O O O O Hf Hf Hf Hf O Hf O O O Hf O O O O O Hf O Hf O O O O Hf O O O O Hf O O O O O Hf O O O O Ba O Ba O O O O Ta O O Ta O O O O Ba Ta Ta Ba O", "tags": "0001011010000111101011011110001101000101110000011001111010000110010101112222112111222211111122212211222211112211122221122121221111122111212222111111111111111111111111", "positions_angstrom": [[9.705, 2.914, 5.438], [5.353, 4.503, 6.849], [2.316, 9.972, 5.963], [6.742, 3.573, 10.616], [0.91, 6.389, 7.779], [7.872, 5.556, 13.103], [5.513, 10.198, 12.07], [0.956, 6.766, 6.18], [2.494, 8.258, 10.979], [6.154, 0.969, 8.044], [7.594, 1.298, 5.876], [10.492, 2.656, 8.589], [0.578, 3.699, 7.493], [8.228, 8.172, 10.514], [3.12, 3.321, 10.166], [1.522, 7.11, 10.28], [2.448, 9.58, 10.038], [9.18, 1.547, 6.215], [5.267, 0.285, 10.577], [6.654, 5.392, 6.47], [10.277, 1.803, 12.792], [2.667, 9.7, 13.35], [1.204, 1.643, 8.966], [2.029, 0.641, 12.996], [8.658, 4.582, 11.964], [6.153, 0.774, 13.078], [6.238, 5.649, 12.91], [7.882, 5.614, 7.475], [3.874, 9.891, 6.5], [2.011, 6.292, 8.964], [8.113, 4.856, 14.529], [5.976, 8.799, 9.046], [5.508, 2.968, 6.332], [3.902, 7.442, 11.11], [10.183, 0.298, 5.865], [0.75, 9.684, 6.428], [4.953, 0.424, 5.797], [7.037, 7.737, 9.402], [9.308, 1.839, 7.813], [8.334, 3.297, 10.926], [0.484, 0.33, 10.822], [4.211, 4.294, 10.992], [0.666, 5.363, 5.356], [6.073, 1.426, 6.479], [3.725, 6.947, 6.662], [9.153, 5.271, 6.631], [5.13, 4.514, 8.47], [2.229, 4.667, 9.524], [8.752, 1.086, 12.849], [10.303, 4.247, 6.172], [4.221, 5.457, 6.204], [9.705, 3.257, 9.949], [1.251, 0.028, 9.387], [8.416, 7.129, 12.904], [6.327, 4.716, 9.551], [3.804, 10.355, 8.064], [8.754, 9.927, 12.695], [2.442, 7.147, 5.726], [4.506, 8.368, 6.425], [0.769, 9.697, 8.062], [0.193, 8.203, 5.962], [8.01, 8.54, 12.083], [6.427, 8.843, 12.199], [7.91, 7.113, 8.126], [4.909, 0.551, 9.013], [1.876, 8.535, 12.458], [7.689, 4.542, 8.696], [3.907, 2.115, 9.425], [3.37, 6.848, 8.258], [1.976, 2.69, 11.31], [6.29, 6.252, 10.144], [1.097, 1.382, 11.928], [0.97, 6.541, 24.205], [0.962, 2.539, 22.637], [0.97, 5.064, 22.821], [4.468, 1.287, 24.217], [1.114, 6.998, 19.074], [2.82, 8.184, 19.43], [2.72, 5.39, 24.637], [0.974, 0.355, 20.552], [4.425, 9.644, 19.078], [9.829, 7.908, 17.324], [6.217, 3.95, 23.111], [6.22, 0.139, 24.644], [0.966, 1.284, 24.217], [7.966, 10.318, 22.823], [6.348, 1.511, 20.452], [2.723, 9.476, 21.014], [2.732, 6.626, 20.854], [5.023, 2.948, 14.492], [6.461, 2.577, 18.664], [4.538, 0.46, 20.534], [7.968, 6.54, 24.208], [4.464, 7.788, 22.63], [0.968, 10.319, 22.816], [9.79, 2.945, 19.123], [2.717, 2.581, 24.592], [7.963, 2.54, 22.632], [0.962, 9.494, 19.1], [9.693, 8.14, 19.251], [6.22, 7.83, 24.585], [7.967, 1.289, 24.216], [4.469, 10.315, 22.828], [2.718, 3.948, 23.116], [9.726, 4.138, 20.876], [7.587, 6.966, 19.379], [4.454, 1.841, 18.884], [7.78, 4.09, 19.067], [6.218, 9.202, 23.113], [9.717, 9.205, 23.102], [6.235, 8.456, 19.095], [2.739, 2.912, 19.334], [2.647, 9.419, 14.91], [4.468, 6.535, 24.212], [2.712, 7.833, 24.582], [9.71, 2.584, 24.593], [7.964, 7.79, 22.623], [0.993, 5.605, 20.559], [4.631, 7.411, 14.977], [9.719, 5.395, 24.635], [4.467, 5.064, 22.822], [9.778, 1.486, 20.655], [9.718, 7.835, 24.572], [4.365, 5.443, 20.495], [4.464, 2.536, 22.632], [2.716, 9.201, 23.108], [2.719, 4.122, 20.984], [10.484, 1.67, 15.6], [9.728, 6.611, 20.664], [6.238, 9.526, 20.963], [8.023, 5.423, 20.552], [9.719, 0.14, 24.633], [6.218, 5.389, 24.636], [9.724, 9.494, 21.004], [1.034, 1.757, 18.828], [8.076, 0.354, 20.498], [2.713, 0.138, 24.636], [6.174, 4.738, 21.063], [7.967, 5.067, 22.82], [0.97, 7.789, 22.619], [6.215, 2.581, 24.586], [9.716, 3.952, 23.116], [8.219, 1.595, 18.724], [1.06, 4.302, 18.973], [2.732, 1.446, 20.74], [4.724, 7.102, 19.438], [5.644, 5.185, 15.756], [2.977, 8.23, 17.298], [0.881, 5.099, 12.331], [5.063, 0.108, 15.575], [6.557, 2.425, 16.628], [9.563, 3.736, 17.104], [8.055, 9.505, 19.018], [4.354, 8.786, 16.086], [8.151, 1.781, 14.254], [3.325, 5.642, 13.187], [6.056, 1.567, 14.912], [4.217, 4.369, 18.82], [5.89, 8.403, 17.131], [4.115, 9.692, 12.676], [0.325, 4.295, 14.637], [0.703, 10.035, 16.607], [4.582, 5.878, 11.973], [9.55, 3.164, 15.337], [0.791, 5.962, 16.781], [8.16, 1.809, 11.531]]}, "structure_after_r2SCAN": {"cell_angstrom": [10.5, 10.5, 30.0], "elements": "O Si O O O Si Si Si Si O O Si O O Si O O Si O O O Si O O O O O Si Si Si O O O O O Si O Si O Si O O O Si Si O O O Si Si O O Si O Si O O O O O O Si O O Si O O O O O O Si Hf O O Hf O Hf O Hf O O Hf O Hf O O O O O Hf Hf Hf O O Hf O O O Hf O Hf O Hf O O O O Hf Hf Hf Hf O Hf O O O Hf O O O O O Hf O Hf O O O O Hf O O O O Hf O O O O O Hf O O O O Ba O Ba O O O O Ta O O Ta O O O O Ba Ta Ta Ba O", "tags": "0001011010000111101011011110001101000101110000011001111010000110010101112222112111222211111122212211222211112211122221122121221111122111212222111111111111111111111111", "positions_angstrom": [[9.705, 2.914, 5.438], [5.353, 4.503, 6.849], [2.316, 9.972, 5.963], [6.685, 3.495, 10.545], [0.91, 6.389, 7.779], [7.824, 5.409, 13.054], [5.535, 10.177, 11.963], [0.956, 6.766, 6.18], [2.488, 8.236, 10.981], [6.154, 0.969, 8.044], [7.594, 1.298, 5.876], [10.492, 2.656, 8.589], [0.578, 3.699, 7.493], [8.228, 8.137, 10.485], [3.199, 3.369, 10.257], [1.485, 7.137, 10.246], [2.498, 9.53, 9.998], [9.18, 1.547, 6.215], [5.381, 0.296, 10.503], [6.654, 5.392, 6.47], [10.253, 1.748, 12.656], [2.73, 9.69, 13.271], [1.204, 1.643, 8.966], [1.994, 0.624, 13.109], [8.594, 4.473, 11.884], [6.109, 0.801, 12.932], [6.206, 5.312, 12.948], [7.882, 5.614, 7.475], [3.874, 9.891, 6.5], [2.011, 6.292, 8.964], [8.236, 4.71, 14.448], [5.944, 8.745, 9.054], [5.508, 2.968, 6.332], [3.809, 7.316, 11.245], [10.183, 0.298, 5.865], [0.75, 9.684, 6.428], [4.953, 0.424, 5.797], [7.017, 7.69, 9.402], [9.308, 1.839, 7.813], [8.28, 3.223, 10.816], [0.591, 0.278, 10.831], [4.156, 4.39, 11.156], [0.666, 5.363, 5.356], [6.073, 1.426, 6.479], [3.725, 6.947, 6.662], [9.153, 5.271, 6.631], [5.13, 4.514, 8.47], [2.237, 4.678, 9.546], [8.766, 1.0, 12.637], [10.303, 4.247, 6.172], [4.221, 5.457, 6.204], [9.72, 3.284, 9.923], [1.305, 0.02, 9.372], [8.307, 7.009, 12.846], [6.313, 4.732, 9.569], [3.804, 10.355, 8.064], [8.768, 9.84, 12.603], [2.442, 7.147, 5.726], [4.506, 8.368, 6.425], [0.769, 9.697, 8.062], [0.193, 8.203, 5.962], [7.985, 8.452, 12.046], [6.418, 8.827, 12.177], [7.91, 7.113, 8.126], [4.909, 0.551, 9.013], [1.833, 8.569, 12.442], [7.689, 4.542, 8.696], [3.934, 2.139, 9.481], [3.37, 6.848, 8.258], [2.021, 2.651, 11.325], [6.35, 6.252, 10.143], [1.152, 1.357, 11.934], [1.621, 5.938, 23.491], [1.613, 1.936, 21.923], [1.621, 4.461, 22.107], [5.119, 0.684, 23.504], [1.713, 6.437, 18.404], [3.422, 7.592, 18.713], [3.371, 4.787, 23.923], [1.588, -0.219, 19.84], [5.031, 9.047, 18.264], [10.397, 7.32, 16.646], [6.869, 3.347, 22.397], [6.871, -0.465, 23.93], [1.618, 0.68, 23.503], [8.617, 9.714, 22.109], [6.931, 0.901, 19.91], [3.405, 8.893, 20.289], [3.386, 6.075, 20.13], [4.975, 2.686, 14.75], [6.998, 2.224, 18.327], [5.134, -0.172, 19.815], [8.62, 5.936, 23.494], [5.116, 7.184, 21.916], [1.619, 9.716, 22.102], [10.396, 2.461, 18.468], [3.368, 1.977, 23.878], [8.614, 1.937, 21.918], [1.625, 8.928, 18.371], [10.311, 7.535, 18.562], [6.872, 7.227, 23.871], [8.619, 0.685, 23.502], [5.12, 9.712, 22.114], [3.369, 3.345, 22.402], [10.4, 3.595, 20.213], [8.232, 6.47, 18.73], [5.079, 1.247, 18.262], [8.46, 3.63, 18.521], [6.869, 8.599, 22.399], [10.368, 8.601, 22.388], [6.878, 7.922, 18.321], [3.358, 2.311, 18.66], [2.971, 9.267, 14.785], [5.12, 5.932, 23.498], [3.363, 7.23, 23.868], [10.362, 1.981, 23.88], [8.615, 7.187, 21.909], [1.647, 5.031, 19.869], [4.85, 7.275, 14.016], [10.37, 4.792, 23.921], [5.119, 4.46, 22.108], [10.409, 0.908, 19.972], [10.37, 7.232, 23.858], [5.025, 4.896, 19.866], [5.116, 1.933, 21.918], [3.368, 8.598, 22.394], [3.396, 3.562, 20.286], [10.32, 1.388, 15.379], [10.388, 6.046, 20.003], [6.845, 8.891, 20.197], [8.679, 4.941, 19.95], [10.371, -0.463, 23.919], [6.87, 4.785, 23.922], [10.349, 8.909, 20.274], [1.632, 1.2, 18.146], [8.698, -0.194, 19.792], [3.365, -0.465, 23.922], [6.81, 4.035, 20.335], [8.619, 4.464, 22.106], [1.622, 7.186, 21.905], [6.866, 1.978, 23.872], [10.368, 3.349, 22.402], [8.752, 1.162, 18.163], [1.766, 3.732, 18.307], [3.339, 0.864, 20.054], [5.433, 6.49, 18.712], [6.002, 4.931, 15.953], [3.659, 7.376, 16.612], [0.729, 5.01, 11.96], [5.489, -0.261, 15.41], [7.128, 2.304, 16.287], [10.098, 3.639, 16.709], [8.688, 9.002, 18.242], [4.8, 8.37, 15.497], [8.124, 1.745, 13.967], [3.014, 5.469, 13.391], [6.19, 1.393, 14.796], [4.985, 3.762, 18.204], [6.397, 7.715, 16.31], [4.061, 9.734, 12.402], [0.405, 3.947, 14.154], [0.676, 9.722, 16.064], [4.433, 5.929, 12.412], [9.61, 3.005, 15.045], [1.524, 5.474, 16.005], [8.185, 1.675, 11.286]]}, "run_times": ["melt and quench of 2 cells with the learned potential PET-MAD, 64 runs (166 atoms): 1,967 to 9,373 s each on 4 vCPUs (AMD EPYC, Intel Xeon).", "r²SCAN relaxation, 128 runs (166 atoms): 128 to 1,095 s each on 16 vCPUs (AMD EPYC, Intel Xeon).", "HSE06 single point, 4 runs (166 atoms): 546 to 1,048 s each on 16 vCPUs (AMD EPYC, Intel Xeon)."]}